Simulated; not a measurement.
{"formula": "CuAlTeS", "space_group": "I2_12_12_1", "property": "Raman spectrum", "method": {"name": "harmonic modes at Γ, from force constants, Born charges and Raman tensors by perturbation theory in r²SCAN, with Placzek's formula for a powder's areas at 532 nm and 300 K, off resonance", "program": "The DFT code, with our own scripts for the modes, their symmetries and their areas", "known_error": "In our tests on 40 insulators, half of 110 measured Raman lines were met within 1.4%, and nine in ten within 7%; the line of largest area was the one that is measured strongest in 8 of 10 crystals (whose spectra we took from memory), and no efficiency was set against a measured one."}, "notes": ["Strongest means of largest area. Widths aren't calculated, and a narrow line may stand taller.", "Only a few kinds of bond are examined in naming a mode's motion, so it may also stretch others.", "Copper's filled 3d levels lie too high in r²SCAN, which often makes the gap far too narrow, so the electrons' response may be several times too large.", "Stability away from Γ wasn't calculated.", "The values leave out spin–orbit coupling.", "The remaining notes are on the crystal's structure and ground state.", "r²SCAN puts Cu's and Ag's filled d levels too high, so such a compound's gap is typically 0.6 to 1.1 eV too narrow, and can close."], "caution": "Some of these results are doubtful; see the notes after them.", "values": {"lines_allowed_by_symmetry": 21, "strongest_line_cm-1": 261, "strongest_line_percent_of_area": 53, "strongest_line_efficiency_1e-9_per_cm_per_sr": 3000, "total_efficiency_1e-9_per_cm_per_sr": 5700, "lines": [{"frequency_cm-1": 59, "symmetry": "B2", "area_percent_of_strongest": 19, "kinetic_energy_and_motion": "Cu 59%, Te 28%"}, {"frequency_cm-1": 67, "symmetry": "B3", "area_percent_of_strongest": 2, "kinetic_energy_and_motion": "Cu 72%, Te 16%"}, {"frequency_cm-1": 89, "symmetry": "B1", "area_percent_of_strongest": 1, "kinetic_energy_and_motion": "Te 50%, Cu 34%"}, {"frequency_cm-1": 90, "symmetry": "A", "area_percent_of_strongest": 16, "kinetic_energy_and_motion": "Cu 61%, Te 34%"}, {"frequency_cm-1": 92, "symmetry": "B2", "area_percent_of_strongest": "<1", "kinetic_energy_and_motion": "Te 51%, Cu 39%"}, {"frequency_cm-1": 132, "symmetry": "B3", "area_percent_of_strongest": "<1", "kinetic_energy_and_motion": "Cu 49%, Al 25%, S 25%"}, {"frequency_cm-1": 154, "symmetry": "B3", "area_percent_of_strongest": 1, "kinetic_energy_and_motion": "Cu 42%, Te 23%, Al 19%"}, {"frequency_cm-1": 157, "symmetry": "A", "area_percent_of_strongest": 6, "kinetic_energy_and_motion": "Te 62%, Cu 37%"}, {"frequency_cm-1": 163, "symmetry": "B1", "area_percent_of_strongest": 6, "kinetic_energy_and_motion": "Te 62%, Cu 37%"}, {"frequency_cm-1": 164, "symmetry": "B2", "area_percent_of_strongest": 6, "kinetic_energy_and_motion": "Cu 52%, Te 46%"}, {"frequency_cm-1": 175, "symmetry": "B2", "area_percent_of_strongest": 4, "kinetic_energy_and_motion": "S 43%, Cu 25%, Al 22%; stretches Cu–S"}, {"frequency_cm-1": 236, "symmetry": "B3", "area_percent_of_strongest": 9, "kinetic_energy_and_motion": "S 86%; stretches Cu–S"}, {"frequency_cm-1": 237, "symmetry": "B1", "area_percent_of_strongest": 5, "kinetic_energy_and_motion": "S 47%, Te 33%, Al 19%"}, {"frequency_cm-1": 249, "symmetry": "B1", "area_percent_of_strongest": 6, "kinetic_energy_and_motion": "S 82%; stretches Cu–S"}, {"frequency_cm-1": 261, "symmetry": "A", "area_percent_of_strongest": 100, "kinetic_energy_and_motion": "S 77%, Al 19%"}, {"frequency_cm-1": 325, "symmetry": "B2", "area_percent_of_strongest": 2, "kinetic_energy_and_motion": "Al 86%"}, {"frequency_cm-1": 338, "symmetry": "B3", "area_percent_of_strongest": "<1", "kinetic_energy_and_motion": "Al 88%"}, {"frequency_cm-1": 368, "symmetry": "A", "area_percent_of_strongest": 4, "kinetic_energy_and_motion": "Al 75%, S 22%; stretches Al–S"}, {"frequency_cm-1": 369, "symmetry": "B1", "area_percent_of_strongest": "<1", "kinetic_energy_and_motion": "S 54%, Al 44%; stretches Al–S"}, {"frequency_cm-1": 386, "symmetry": "B3", "area_percent_of_strongest": "<1", "kinetic_energy_and_motion": "Al 52%, S 48%; stretches Al–S"}, {"frequency_cm-1": 389, "symmetry": "B2", "area_percent_of_strongest": "<1", "kinetic_energy_and_motion": "Al 67%, S 33%; stretches Al–S"}], "optical_modes_by_where_symmetry_allows_them": {"Raman": "4A", "Raman and infrared": "5B1 + 6B2 + 6B3"}, "mean_electronic_permittivity": 7.4}, "structure": {"cell": {"a": 5.676, "b": 5.689, "c": 11.198}, "sites": [["Cu", "4c", 0, 0.25, 0.1009], ["Al", "4c", 0, 0.25, 0.6105], ["Te", "4a", 0.2376, 0, 0.25], ["S", "4b", 0.25, 0.5139, 0]], "relaxed_in": "r²SCAN", "starting_structure": "a calculated one from the Open Quantum Materials Database"}, "ground_state": {"method": "r²SCAN", "program": "dft", "energy_above_hull_meV_per_atom": 71, "magnetic_order": "none"}, "notes_on_the_results": {"notes": ["In the vibration at 261 cm⁻¹, with the largest move of an atom taken as 0.1 Å, the first-order changes of length include +0.03 Å for Al–S (2.31 Å long), −0.07 Å for Cu–S (2.35 Å long) and +0.04 Å for Al–Te (2.59 Å long).", "With a least direct gap of only 1.18 eV in r²SCAN, the Raman strengths are rough, and in our test a gap of 1.2 eV gave ZnO the wrong strongest line. They grow fast as a gap narrows, so any error in the gap shows in them, and a laser of 2.33 eV that is near the real gap, or above it, gives other strengths, by resonance.", "Polar modes are given at their transverse frequencies, with only the Raman area that is scattered within about 15 cm⁻¹ of those. Their longitudinal and oblique waves scatter at other frequencies, up to 420 cm⁻¹, and are left out of the lines, the total and the shares."]}, "run_times": {"this_property": ["r²SCAN DFPT Γ-point phonons, permittivity and Born charges with their ground state (8 atoms, 128 k-points, further k-points of its own for the field's response): 56 s on 16 vCPUs (AMD EPYC).", "r²SCAN DFPT Raman tensors and χ⁽²⁾ with their ground state (8 atoms, 4×4×4 k-mesh, 8×8×8 k-mesh for the density and further k-points of its own for the field's response): 3.8 min on 16 vCPUs (AMD EPYC).", "Together these used 75 vCPU-minutes."]}}